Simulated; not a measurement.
{"title": "The residual resistivity of amorphous Al2Lu", "composition, at.%": {"Al": 66.7, "Lu": 33.3}, "the perfect crystal": "Al2Lu (C15), Fd-3m (227)", "series": ["The residual resistivity of amorphous Lu–Al", "The residual resistivity of Al2Lu (C15) as it loses its order", "The residual resistivity of amorphous aluminides"], "method": "The Kubo–Greenwood formula, summed by our own script on the levels and velocities of plane-wave PAW DFT in VASP 6.6.1, in r²SCAN, PBEsol and LDA, all on structures that PBEsol relaxed at 400 eV on 2×2×2 k-points. Each method has one self-consistent run on each cell, on 8 other inequivalent k-points, at 400 eV, with a Gaussian smearing of 0.1 eV and the PBE PAW datasets Al and Lu_3. The runs have no spin, and no moments were tried. A periodic cell conducts perfectly by itself, so each one's conductivity, as a mean over directions, was summed with an added scattering rate η of 0.1 to 0.5 eV (a Lorentzian's half width), and fitted to 1/(ρ + aη) + cη. The result is the cells' mean ρ, and the extrapolation is our own. The atoms are at rest, so it leaves out phonons, as well as grain boundaries, surfaces, spin–orbit coupling and localisation beyond the cell.", "structures found by": "Three glasses of 141 atoms in a cube were quenched on the learned potential PET-MAD-XS, which has no spin, with every mass set to 40 u. Each random packing was held at 3200 K for 4 ps, cooled to 960 K at a fixed volume, in 20 ps, and then further at zero pressure. The learned potential PET-MAD relaxed its atoms, and PBEsol then relaxed those and its volume. That is a far faster quench than any real one, and a deposited film may be less dense, differently ordered, partly crystalline or of several phases.", "our tests": "We haven't tested the size of the glass's cell, or the speed of its quench.", "lab check": "This method missed its lab check on glasses. r²SCAN (or PBEsol, for one with moments) was off by a factor of 1.5 on average, where our limit for passing is 1.35, against the measured resistivities of 14 amorphous alloys of transition metals with Si, Al or N. It was too low for 12 of them, and sevenfold too low for the richest in Si. It also put two of Ti with Si in the wrong order, among three pairs that differ only in composition. All were of two elements, only one had N, and none had Cu, Ru, Rh, Ir, B, C, O or two transition metals.", "results": {"r²SCAN": {"the residual resistivity, in µΩ·cm": 137, "the same from each cell alone, µΩ·cm": [135, 142, 134], "the same from η of 0.2 to 0.6 eV, µΩ·cm": 137, "states at the Fermi level, per eV and atom": 0.5, "the perfect crystal's states there": 0.58, "energy over the perfect crystal, eV per atom": 0.252}, "PBEsol": {"the residual resistivity, in µΩ·cm": 132, "the same from each cell alone, µΩ·cm": [130, 135, 130], "the same from η of 0.2 to 0.6 eV, µΩ·cm": 132, "states at the Fermi level, per eV and atom": 0.55, "the perfect crystal's states there": 0.66, "energy over the perfect crystal, eV per atom": 0.229}, "LDA": {"the residual resistivity, in µΩ·cm": 133, "the same from each cell alone, µΩ·cm": [132, 136, 131], "the same from η of 0.2 to 0.6 eV, µΩ·cm": 133, "states at the Fermi level, per eV and atom": 0.55, "the perfect crystal's states there": 0.68, "energy over the perfect crystal, eV per atom": 0.229}}, "the methods' range, as % of their mean": 4, "each element's rough share of the states at the Fermi level within the atoms' spheres, in r²SCAN, %": {"Al": 22, "Lu": 78}, "the relaxed cells, in PBEsol": {"density, g/cm³": 6.27, "the perfect crystal's density, g/cm³": 6.68, "swelling over the perfect crystal with as many atoms, % by volume (unsure by 0.5 points or more)": 6.6, "shortest and typical distance from an atom of the first element to the nearest of the second, Å": {"Lu–Lu": [3.09, 3.35], "Lu–Al": [2.75, 2.89], "Al–Al": [2.49, 2.64]}}, "the first cell": {"vectors, Å": [[14.179, 0.0, 0.0], [0.0, 14.179, 0.0], [0.0, 0.0, 14.179]], "atoms, Å": [["Al", 0.34, 8.85, 12.38], ["Al", 1.65, 5.78, 4.94], ["Al", 2.87, 8.01, 12.93], ["Al", 11.75, 4.27, 7.54], ["Al", 11.24, 12.04, 13.02], ["Al", 12.28, 11.43, 7.08], ["Al", 8.21, 9.36, 7.81], ["Al", 4.39, 10.99, 5.61], ["Al", 9.55, 12.78, 3.38], ["Al", 10.3, 0.91, 9.79], ["Al", 0.29, 2.62, 14.14], ["Al", 5.39, 7.45, 13.91], ["Al", 4.5, 6.06, 5.46], ["Al", 8.44, 14.06, 8.06], ["Al", 11.93, 10.23, 4.68], ["Al", 3.97, 5.05, 12.49], ["Al", 7.9, 7.43, 1.05], ["Al", 12.98, 8.7, 6.88], ["Al", 12.35, 5.99, 11.61], ["Al", 6.84, 5.28, 13.78], ["Al", 9.36, 11.47, 0.82], ["Al", 12.63, 10.08, 14.18], ["Al", 4.99, 11.79, 10.12], ["Al", 2.59, 7.37, 2.94], ["Al", 6.84, 0.16, 10.6], ["Al", 9.29, 13.39, 11.7], ["Al", 10.0, 2.31, 7.59], ["Al", 3.76, 9.41, 7.69], ["Al", 3.81, 9.07, 1.0], ["Al", 1.26, 13.17, 4.82], ["Al", 7.4, 12.96, 1.88], ["Al", 6.63, 4.99, 6.85], ["Al", 5.43, 4.58, 10.35], ["Al", 4.89, 12.35, 1.87], ["Al", 4.05, 0.62, 0.22], ["Al", 13.36, 4.68, 4.17], ["Al", 0.75, 11.59, 1.09], ["Al", 4.83, 3.19, 7.92], ["Al", 14.11, 11.02, 3.47], ["Al", 9.28, 4.84, 8.3], ["Al", 11.32, 14.05, 7.38], ["Al", 2.38, 13.58, 2.2], ["Al", 3.14, 8.42, 5.3], ["Al", 3.82, 13.73, 4.98], ["Al", 0.17, 13.49, 10.11], ["Al", 2.4, 12.31, 10.89], ["Al", 5.24, 0.67, 2.83], ["Al", 12.08, 9.0, 2.34], ["Al", 9.13, 8.88, 10.14], ["Al", 12.28, 1.3, 0.78], ["Al", 10.89, 9.95, 8.64], ["Al", 2.88, 2.13, 2.5], ["Al", 0.34, 14.04, 0.23], ["Al", 2.44, 6.5, 10.49], ["Al", 10.26, 8.96, 6.24], ["Al", 13.63, 3.28, 11.57], ["Al", 9.97, 8.89, 0.15], ["Al", 6.42, 4.8, 4.06], ["Al", 6.0, 10.31, 3.6], ["Al", 8.99, 10.68, 12.37], ["Al", 13.69, 4.97, 9.39], ["Al", 6.18, 11.3, 7.48], ["Al", 14.0, 7.55, 10.14], ["Al", 1.7, 3.13, 4.67], ["Al", 8.75, 1.88, 11.93], ["Al", 5.15, 9.86, 12.31], ["Al", 4.7, 1.87, 10.11], ["Al", 8.21, 6.9, 4.13], ["Al", 8.36, 3.08, 0.25], ["Al", 8.79, 6.85, 6.69], ["Al", 13.44, 6.0, 6.49], ["Al", 6.73, 0.96, 0.55], ["Al", 5.02, 7.32, 11.18], ["Al", 7.5, 1.68, 6.26], ["Al", 11.0, 0.86, 2.98], ["Al", 8.19, 4.95, 2.13], ["Al", 2.83, 4.44, 6.89], ["Al", 0.34, 3.6, 7.09], ["Al", 10.88, 2.94, 13.35], ["Al", 2.89, 3.22, 14.09], ["Al", 4.4, 13.98, 11.81], ["Al", 3.31, 6.1, 0.75], ["Al", 3.71, 4.81, 3.33], ["Al", 12.81, 6.38, 2.16], ["Al", 12.77, 4.67, 0.01], ["Al", 12.57, 7.42, 13.89], ["Al", 5.85, 9.24, 9.46], ["Al", 8.06, 4.56, 11.51], ["Al", 14.1, 1.1, 5.97], ["Al", 0.08, 13.1, 7.5], ["Al", 10.2, 6.95, 2.24], ["Al", 2.68, 0.38, 9.52], ["Al", 9.65, 0.43, 5.37], ["Al", 9.83, 6.51, 10.96], ["Lu", 4.96, 2.54, 5.06], ["Lu", 3.22, 11.77, 13.7], ["Lu", 0.1, 8.04, 4.31], ["Lu", 8.06, 1.77, 3.16], ["Lu", 11.53, 12.43, 9.96], ["Lu", 14.15, 11.8, 12.45], ["Lu", 5.41, 3.43, 1.52], ["Lu", 6.66, 10.09, 0.74], ["Lu", 11.18, 6.61, 4.91], ["Lu", 7.7, 7.99, 12.36], ["Lu", 1.47, 7.32, 7.68], ["Lu", 6.67, 12.6, 13.0], ["Lu", 2.83, 10.62, 3.2], ["Lu", 5.54, 7.37, 2.8], ["Lu", 12.12, 12.47, 1.67], ["Lu", 12.26, 0.63, 12.09], ["Lu", 14.01, 10.44, 9.32], ["Lu", 2.52, 1.45, 6.95], ["Lu", 1.0, 10.47, 6.19], ["Lu", 9.99, 5.76, 13.75], ["Lu", 9.59, 0.26, 0.34], ["Lu", 10.98, 3.81, 2.23], ["Lu", 7.38, 6.69, 9.27], ["Lu", 1.75, 1.1, 12.1], ["Lu", 11.34, 6.99, 8.56], ["Lu", 9.03, 4.07, 5.28], ["Lu", 0.99, 5.63, 12.87], ["Lu", 5.79, 2.58, 12.58], ["Lu", 13.19, 1.74, 8.89], ["Lu", 7.98, 11.6, 9.75], ["Lu", 11.58, 9.13, 11.56], ["Lu", 2.95, 12.26, 7.83], ["Lu", 2.73, 9.4, 10.38], ["Lu", 11.81, 2.5, 5.26], ["Lu", 10.83, 3.73, 10.41], ["Lu", 5.45, 0.09, 7.82], ["Lu", 9.08, 9.66, 3.31], ["Lu", 9.38, 11.75, 6.4], ["Lu", 1.09, 4.67, 2.03], ["Lu", 0.78, 8.58, 1.08], ["Lu", 12.39, 13.22, 4.81], ["Lu", 2.26, 3.66, 9.81], ["Lu", 14.15, 1.32, 3.02], ["Lu", 6.21, 8.41, 6.01], ["Lu", 6.72, 13.08, 4.83], ["Lu", 7.52, 2.68, 9.18], ["Lu", 4.43, 6.52, 8.35]]}, "run_times": ["melting and quenching, on the learned potential PET-MAD-XS, 3 runs (141 atoms): 662 to 1,078 s each on 4 vCPUs (AMD EPYC, Intel Xeon).", "relaxations with the learned potential PET-MAD, and not DFT, 4 runs (141 to 204 atoms): 34 to 68 s each on 4 vCPUs (AMD EPYC).", "PBEsol relaxation, in VASP, 5 runs (141 to 204 atoms): 754 to 2,266 s each on 32 vCPUs (AMD EPYC, Intel Xeon).", "r²SCAN single point with optical matrix elements, in VASP, 6 runs (141 to 204 atoms): 1,118 to 2,933 s each on 32 vCPUs (AMD EPYC, Intel Xeon).", "PBEsol single point with optical matrix elements, in VASP, 6 runs (141 to 204 atoms): 437 to 2,034 s each on 32 vCPUs (AMD EPYC, Intel Xeon).", "LDA single point with optical matrix elements, in VASP, 6 runs (141 to 204 atoms): 764 to 2,131 s each on 32 vCPUs (AMD EPYC)."]}